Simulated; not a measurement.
{"formula": "HoYN2", "space_group": "R-3m", "property": "orbital make-up of the electronic states", "method": {"name": "r²SCAN, with Löwdin's projections of the states", "program": "our DFT code", "known_error": "In our tests on 61 crystals, our DFT code and VASP agreed within 0.05 eV on a centre and 1 point on a share nine times in ten, but another choice of orbitals often changes a share by 10 to 60% of itself, and typically moves a centre by 0.1 eV, or by 0.3 for an early metal's d and 0.7 for a metal's p."}, "notes": ["Our DFT code projects the states on free atoms' orbitals, made orthogonal by Löwdin's method, and our own script averages over energy, so counts and shares are approximate.", "A shell's centre is the mean energy of the middle 80% of its filled states, over all its element's atoms, and its marks are the means around their 10% and 90% points. Its count includes its share of the bonds, so a formally empty shell has one too.", "What a shell has below the lowest energy that is counted, as in the 2s bands of N, O and F, is left out, so its count can be short.", "Energies are from the valence-band top, and states are counted down to −12 eV. A shell may have gaps between its marks, so its centre is a mean and needn't be a level. Weight in a distant band can pull a mark far out, and the centre too.", "The shares of the highest filled and the lowest empty state are means over any states that are degenerate with them. Those within 0.3 eV can differ, since a flatter band nearby can outweigh that state.", "The rest of the states lies in shells that aren't named, such as most elements' outer s, or in no orbital, as between the atoms. Most metals' empty p shells aren't projected on, so their neighbours' counts and shares take in part of that weight.", "The d shells of Ho and Y are wide enough to take in part of the neighbours' states, so their weight in the filled states can be too high.", "The remaining notes are on the crystal's structure and ground state.", "Ho is calculated as trivalent, with its 4f electrons held in the core, so their moment and levels are left out. Its PAW file is pslibrary's, regenerated with an added f projector that was set by agreement with VASP."], "caution": "The crystal's structure or ground state is in some doubt; see the notes after the results.", "values": {"filled_shells": {"Ho 5d": {"electrons_per_atom": 1.4, "centre_eV": -2.05, "lower_mark_eV": -3.4, "upper_mark_eV": -1.1}, "Y 4d": {"electrons_per_atom": 1.4, "centre_eV": -2.01, "lower_mark_eV": -3.4, "upper_mark_eV": -1.1}, "N 2p": {"electrons_per_atom": 4.2, "centre_eV": -1.83, "lower_mark_eV": -3.1, "upper_mark_eV": -0.9}}, "shares_within_0.3_eV_of_the_valence_band_top_percent": {"N 2p": 91, "Y 4d": 3, "Ho 5d": 3, "the rest": 3}, "shares_within_0.3_eV_of_the_conduction_band_bottom_percent": {"Y 4d": 47, "Ho 5d": 44, "N 2p": 8, "the rest": 1}, "shares_of_the_highest_filled_state_percent": {"N 2p": 97, "the rest": 3}, "shares_of_the_lowest_empty_state_percent": {"Y 4d": 51, "Ho 5d": 49}}, "structure": {"cell": {"a": 3.446, "c": 16.885}, "sites": [["Ho", "3a", 0, 0, 0], ["Y", "3b", 0, 0, 0.5], ["N", "6c", 0, 0, 0.2507]], "relaxed_in": "r²SCAN", "starting_structure": "a calculated one from the Alexandria database"}, "ground_state": {"method": "r²SCAN", "program": "our DFT code", "energy_above_hull_meV_per_atom": 2, "magnetic_order_without_4f_moments": "none"}, "notes_on_the_results": {"notes": ["The remaining notes are on the crystal's structure and ground state.", "In r²SCAN, a gap as narrow as this crystal's is often half the real one, or less."]}, "run_times": {"this_property": ["Our DFT code, r²SCAN single point with density of states (4 atoms, 10×10×10 k-mesh, 19×19×19 k-mesh for the density of states): 11 s on 4 vCPUs (AMD EPYC)."]}}